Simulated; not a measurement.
{"formula": "Er3Pt4", "space_group": "R-3", "property": "orbital make-up of the electronic states", "method": {"name": "r²SCAN, with Löwdin's projections of the states", "program": "our DFT code", "known_error": "In our tests on 61 crystals, our DFT code and VASP agreed within 0.05 eV on a centre and 1 point on a share nine times in ten, but another choice of orbitals often changes a share by 10 to 60% of itself, and typically moves a centre by 0.1 eV, or by 0.3 for an early metal's d and 0.7 for a metal's p."}, "notes": ["Our DFT code projects the states on free atoms' orbitals, made orthogonal by Löwdin's method, and our own script averages over energy, so counts and shares are approximate.", "A shell's centre is the mean energy of the middle 80% of its filled states, over all its element's atoms, and its marks are the means around their 10% and 90% points. Its count includes its share of the bonds, so a formally empty shell has one too.", "Energies are from the Fermi level, and states are counted down to −12 eV, or −17 for Er 5d. A shell may have gaps between its marks, so its centre is a mean and needn't be a level. Weight in a distant band can pull a mark far out, and the centre too.", "Densities of states are of both spins, and are converged to about 5%, except beside narrow peaks and in dips. Those at the Fermi level are averaged over about 0.1 eV, so beside a steep edge they take in its tail.", "The rest of the states lies in shells that aren't named, such as most elements' outer s, or in no orbital, as between the atoms. Most metals' empty p shells aren't projected on, so their neighbours' counts and shares take in part of that weight.", "The d shell of Er is wide enough to take in part of the neighbours' states, so its weight in the filled states and at the Fermi level can be too high.", "These states are calculated without spin–orbit coupling, which would split Pt 5d.", "The remaining notes are on the crystal's structure and ground state.", "Er is calculated as trivalent, with its 4f electrons held in the core, so their moment and levels are left out. Its PAW file is pslibrary's, regenerated with an added f projector that was set by agreement with VASP.", "The ground state's values with spin–orbit coupling are our DFT code's without it, plus the changes that VASP finds in r²SCAN, since our DFT code can't add it with our PAW files that hold 4f electrons in the core."], "values": {"filled_shells": {"Er 5d": {"electrons_per_atom": 2.0, "centre_eV": -3.3, "lower_mark_eV": -5.3, "upper_mark_eV": -0.7}, "Pt 5d": {"electrons_per_atom": 9.0, "centre_eV": -3.36, "lower_mark_eV": -4.8, "upper_mark_eV": -1.8}}, "states_at_the_fermi_level_per_eV_per_atom": 0.33, "mean_states_per_eV_per_atom_in_ranges_from_the_fermi_level": {"−1.5 to 0 eV": 0.37, "−0.3 to 0 eV": 0.3, "0 to 0.3 eV": 0.37, "0 to 1.5 eV": 0.49}, "shares_at_the_fermi_level_percent": {"Er 5d": 47, "Pt 5d": 19, "the rest": 34}, "states_at_the_fermi_level_per_eV_per_atom_of_its_element": {"Er 5d": 0.36, "Pt 5d": 0.11}}, "structure": {"cell": {"a": 13.01, "c": 5.661}, "sites": [["Er", "18f", 0.0419, 0.2101, 0.2374], ["Pt", "3a", 0, 0, 0], ["Pt", "3b", 0, 0, 0.5], ["Pt", "18f", 0.0526, 0.2713, 0.72]], "relaxed_in": "r²SCAN", "starting_structure": "a calculated one from the Materials Project"}, "ground_state": {"method": "r²SCAN", "program": "our DFT code", "energy_above_hull_meV_per_atom": 0, "magnetic_order_without_4f_moments": "none"}, "notes_on_the_results": {"notes": ["Within 1.5 eV of the Fermi level the density of states, per eV and atom and averaged over about 0.1 eV, is highest (0.71) at the lower end of that range. Within 1.5 eV of the Fermi level it is lowest (0.24) at −0.75 eV."]}, "run_times": {"this_property": ["Our DFT code, r²SCAN single point with density of states (14 atoms, 7×7×7 k-mesh, 13×13×13 k-mesh for the density of states): 82 s on 16 vCPUs (AMD EPYC)."]}}